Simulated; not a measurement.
{"formula": "Na6Ca3U2O12", "space_group": "C2", "property": "electric field gradients and quadrupole couplings", "method": {"name": "r²SCAN", "program": "dft", "known_error": "In our tests on 74 crystals, 83 quadrupole couplings of various elements lay typically 10% from the measured ones, and within 25% four times in five, though small ones can be far off."}, "notes": ["The gradients are for atoms at rest. Vzz is the tensor's principal value of largest size. A coupling is the size of eQVzz/h, for the isotope's tabulated quadrupole moment Q (Stone, IAEA, INDC(NDS)-0833, 2021). A site's number counts its element's sites in the structure's order. The gradients are calculated with harder PAW data than usual, which can change the gradients at elements other than U by about a tenth.", "Spin–orbit coupling is left out, which can move the gradients at and beside U. In our tests it moved some heavy elements' by next to nothing, and Bi's in Bi₂Se₃ by over half.", "The remaining notes are on the crystal's structure and ground state.", "Where empty 5f levels set the gap, that in r²SCAN can be far narrower than a hybrid functional's, and we haven't tested it against measurement.", "With spin–orbit coupling a gap in r²SCAN is usually too narrow, so it needn't be nearer the real one than the gap without."], "caution": "Some of these results are doubtful; see the notes after them.", "structure": {"cell": {"a": 6.681, "b": 20.25, "c": 5.852, "beta": 124.61}, "sites": [["Na", "2a", 0, 0, 0], ["Na", "2a", 0, 0.1493, 0], ["Na", "2a", 0, 0.3166, 0], ["Na", "2b", 0, 0.2349, 0.5], ["Na", "2b", 0, 0.4021, 0.5], ["Na", "2b", 0, 0.5685, 0.5], ["Ca", "2a", 0, 0.4895, 0], ["Ca", "2a", 0, 0.8236, 0], ["Ca", "2b", 0, 0.738, 0.5], ["U", "2a", 0, 0.6535, 0], ["U", "2b", 0, 0.9079, 0.5], ["O", "4c", 0.2001, 0.6614, 0.4201], ["O", "4c", 0.2004, 0.5786, 0.97], ["O", "4c", 0.2106, 0.83, 0.4862], ["O", "4c", 0.2198, 0.7329, 0.9913], ["O", "4c", 0.2192, 0.9056, 0.9404], ["O", "4c", 0.24, 0.9731, 0.5161]], "relaxed_in": "r²SCAN", "starting_structure": "a calculated one from the Materials Project"}, "values": {"sites": {"Na1": {"Vzz_1e21_V_per_m2": 0.21, "asymmetry": 0.86, "isotope": "23Na", "quadrupole_coupling_size_MHz": 0.534, "highest_NQR_line_MHz": 0.298}, "Na2": {"Vzz_1e21_V_per_m2": 1.49, "asymmetry": 0.76, "isotope": "23Na", "quadrupole_coupling_size_MHz": 3.74, "highest_NQR_line_MHz": 2.05}, "Na3": {"Vzz_1e21_V_per_m2": 0.43, "asymmetry": 0.18, "isotope": "23Na", "quadrupole_coupling_size_MHz": 1.08, "highest_NQR_line_MHz": 0.543}, "Na4": {"Vzz_1e21_V_per_m2": -0.8, "asymmetry": 0.14, "isotope": "23Na", "quadrupole_coupling_size_MHz": 2.01, "highest_NQR_line_MHz": 1.01}, "Na5": {"Vzz_1e21_V_per_m2": 1.92, "asymmetry": 0.71, "isotope": "23Na", "quadrupole_coupling_size_MHz": 4.83, "highest_NQR_line_MHz": 2.61}, "Na6": {"Vzz_1e21_V_per_m2": -1.97, "asymmetry": 0.12, "isotope": "23Na", "quadrupole_coupling_size_MHz": 4.95, "highest_NQR_line_MHz": 2.48}, "Ca1": {"Vzz_1e21_V_per_m2": 1.56, "asymmetry": 0.74, "isotope": "43Ca", "quadrupole_coupling_size_MHz": 1.54, "highest_NQR_line_MHz": 0.311}, "Ca2": {"Vzz_1e21_V_per_m2": 2.3, "asymmetry": 0.11, "isotope": "43Ca", "quadrupole_coupling_size_MHz": 2.27, "highest_NQR_line_MHz": 0.485}, "Ca3": {"Vzz_1e21_V_per_m2": 2.89, "asymmetry": 0.05, "isotope": "43Ca", "quadrupole_coupling_size_MHz": 2.85, "highest_NQR_line_MHz": 0.611}, "U1": {"Vzz_1e21_V_per_m2": 31.6, "asymmetry": 0.13, "Vzz_axis": "at 54° to its shortest bond (to O)"}, "U2": {"Vzz_1e21_V_per_m2": 14.0, "asymmetry": 0.87, "Vzz_axis": "along b"}, "O1": {"Vzz_1e21_V_per_m2": 1.76, "asymmetry": 0.33, "isotope": "17O", "quadrupole_coupling_size_MHz": 1.09, "highest_NQR_line_MHz": 0.32}, "O2": {"Vzz_1e21_V_per_m2": -1.61, "asymmetry": 0.61, "isotope": "17O", "quadrupole_coupling_size_MHz": 0.995, "highest_NQR_line_MHz": 0.281}, "O3": {"Vzz_1e21_V_per_m2": 1.55, "asymmetry": 0.74, "isotope": "17O", "quadrupole_coupling_size_MHz": 0.959, "highest_NQR_line_MHz": 0.265}, "O4": {"Vzz_1e21_V_per_m2": -1.51, "asymmetry": 0.84, "isotope": "17O", "quadrupole_coupling_size_MHz": 0.936, "highest_NQR_line_MHz": 0.254}, "O5": {"Vzz_1e21_V_per_m2": -1.11, "asymmetry": 0.71, "isotope": "17O", "quadrupole_coupling_size_MHz": 0.687, "highest_NQR_line_MHz": 0.19}, "O6": {"Vzz_1e21_V_per_m2": -1.17, "asymmetry": 0.62, "isotope": "17O", "quadrupole_coupling_size_MHz": 0.724, "highest_NQR_line_MHz": 0.204}}}, "ground_state": {"method": "r²SCAN", "program": "dft", "energy_above_hull_meV_per_atom": 37, "magnetic_order": "none"}, "notes_on_the_results": {"notes": ["Where the asymmetry is near 1, Vzz's sign and axis say little."]}, "run_times": {"this_property": ["r²SCAN single point with electric field gradients (23 atoms, 135 k-points, 800 eV cutoff): 79 s on 16 vCPUs (Intel Xeon)."]}}